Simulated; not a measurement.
{"material": "amorphous SiO₂/largely crystalline HfO₂ with an oxide layer of 75% Y and 25% B", "family": "dipole layers between amorphous silica and largely crystalline hafnia", "design": {"dopant": "Y", "codopant": "B", "share": 25}, "added_cations_1e14_per_cm2": {"B": 1.81, "Y": 5.44}, "method": "Learned potentials made this structure. NEP89 quenched the two films, and PET-MAD relaxed them, and then, with every mass set to 25 u, melted the middle of the stack at 5000 K, held it at 3200 K for 4.5 ps, cooled it to 1400 K in 9 ps and then to 100 K, and relaxed it. r²SCAN at 500 eV (PAW, Γ point, dipole correction) then relaxed it for up to 12 steps, towards 0.12 eV/Å. Atoms tagged 0 stayed where the potentials put them, and those tagged 2 moved as one body. The undoped stacks' and crystalline oxides' values were calculated beforehand in the DFT code, with the same PAW files. A threshold shift is the vacuum step of a blank, which is the same stack with a layer of HfO₂, less this stack's.", "check_against_measurements": "This method missed its check: for six elements, differences between mean shifts were 0.32 V off, where 0.25 was allowed and predicting no change gives 0.44. That supports a large change's direction, and not its size. The other quantities are unchecked. No measured shift was compared for B. Measured with Y alone, in other stacks: −0.14 V for 0.1 nm of its oxide, and −0.22 V for 0.7 nm (Zheng et al., IEEE Transactions on Electron Devices, 2022).", "limits": "There is no silicon channel, gate metal or fixed charge, and the layer was put at the interface by hand. The potentials have no explicit long-range electrostatics. PET-MAD's energies favour large dipoles more than r²SCAN's do, so it probably exaggerates differences between layers. The slab's free faces can set its gap. The melt's height is fixed by an assumed volume for each oxide, which the added thickness mostly repeats.", "note": "This is one small glass. Its step scatters from glass to glass by 0.6 to 1.2 V, depending on the layer, so only the mean of many is a prediction. A state's shares are as the DFT code divides it among the atoms, and another division would give other shares.", "zero_of_the_shifts": "The blank only adds HfO₂ to HfO₂, which should shift nothing, yet its vacuum step lies 0.26 ± 0.05 V from that of the stack with no layer, for an unknown cause. So the zero of these shifts is unsure by about that much, and those from the blank were mostly more negative than the measured ones.", "threshold_shift_of_all_cells_V": {"mean": -0.289, "standard_error": 0.069, "cells": 127, "mean_from_the_stack_with_no_layer": -0.021}, "r2SCAN": {"vacuum_step_hafnia_less_silica_eV": -1.629, "slab_gap_eV": 3.979, "highest_filled_state_shares": {"O": 0.94, "Si": 0.02, "Hf": 0.0, "B": 0.0, "Y": 0.03}, "lowest_empty_state_shares": {"O": 0.4, "Si": 0.0, "Hf": 0.58, "B": 0.0, "Y": 0.01}, "threshold_shift_V": -0.298, "largest_force_left_eV_per_angstrom": 0.098, "dopants": {"B": {"effective_coordination_number": 2.94, "oxygen_bond_angstrom": 1.379, "share_of_its_oxygens_on_Si": 0.4, "share_of_its_oxygens_on_Hf": 0.4}, "Y": {"effective_coordination_number": 5.4, "oxygen_bond_angstrom": 2.271, "share_of_its_oxygens_on_Si": 0.44, "share_of_its_oxygens_on_Hf": 0.64}}, "Si_O_Si_bridges": 40, "oxygens_on_one_Si": 16, "O_O_bonds": 0}, "structure_from_the_learned_potentials": {"cell_angstrom": [10.5, 10.5, 29.0], "elements": "O O O O Si O O Si Si Si O O Si O O O O Si Si O O O O O Si Si O Si O O O O O Si Si Si O Si Si Si Si O O O O O O Si O O O O O O O O O O Si Si Si O O Si O O Si O O O Si O O O O O Hf O O Hf O O O O Hf O O O O O O O Hf O Hf O Hf O O Hf O O Hf Hf Hf Hf O Hf Hf O O Hf O O Hf O O O O O O Hf Hf O Hf O O O O O Hf Hf Hf O O Hf O Hf O O Hf O O O O B Y Y B O O O Y O O O Y O Y Y O O O O", "tags": "10110100000110001001000101100101011111111000110110010101111011101001000121111222212212211111221112221112111221121212212121112112121222221221122211111111111111111111", "positions_angstrom": [[2.695, 6.467, 11.316], [8.428, 9.501, 7.5], [1.22, 2.504, 9.703], [6.984, 7.457, 16.781], [6.46, 1.243, 6.023], [8.9, 5.983, 17.803], [7.334, 5.438, 5.74], [0.918, 10.482, 6.537], [5.293, 10.36, 8.268], [8.407, 6.592, 6.199], [3.147, 2.494, 6.106], [0.147, 7.086, 12.441], [6.62, 7.979, 11.231], [2.041, 4.934, 6.076], [6.105, 4.55, 7.99], [6.341, 0.931, 7.616], [5.142, 10.444, 9.879], [0.314, 2.493, 8.35], [7.405, 8.448, 8.195], [9.994, 0.671, 14.046], [0.814, 1.424, 7.26], [8.409, 8.034, 5.368], [5.873, 8.886, 7.807], [4.651, 5.479, 9.879], [0.693, 5.272, 6.944], [6.3, 0.25, 10.969], [7.546, 0.672, 10.03], [3.574, 0.929, 6.151], [9.287, 2.164, 8.743], [5.268, 2.932, 9.998], [3.861, 0.274, 7.627], [2.902, 3.387, 11.729], [2.281, 0.068, 5.639], [10.405, 0.663, 12.478], [8.61, 7.148, 16.632], [0.788, 8.327, 11.616], [5.969, 1.543, 11.943], [1.495, 7.876, 8.61], [8.603, 1.884, 10.177], [6.218, 8.514, 15.711], [2.081, 8.722, 14.084], [7.872, 6.982, 7.691], [10.147, 10.115, 5.589], [5.003, 0.852, 5.353], [7.374, 7.041, 12.334], [0.747, 8.2, 10.017], [0.218, 3.897, 7.609], [6.303, 3.021, 11.245], [3.411, 6.572, 16.577], [9.927, 5.966, 6.173], [1.153, 6.205, 8.172], [5.061, 7.688, 10.927], [7.592, 0.254, 5.363], [0.589, 8.918, 14.731], [3.555, 4.084, 8.117], [9.435, 1.481, 11.485], [9.514, 8.382, 17.122], [6.034, 4.055, 12.424], [1.443, 2.785, 11.32], [6.264, 4.364, 6.358], [3.832, 6.83, 10.264], [1.351, 1.316, 12.128], [3.095, 7.705, 9.01], [4.898, 4.13, 9.03], [7.78, 3.209, 10.65], [6.743, 2.852, 5.908], [3.355, 4.049, 6.491], [0.39, 3.863, 11.893], [0.94, 9.397, 7.741], [4.732, 4.597, 5.803], [8.635, 9.6, 5.89], [7.436, 8.242, 9.824], [4.389, 9.591, 21.831], [5.905, 2.335, 17.588], [0.493, 0.527, 19.308], [7.723, 4.168, 15.821], [2.493, 3.176, 16.205], [7.158, 0.845, 23.591], [1.86, 9.59, 21.625], [0.618, 2.592, 23.214], [7.158, 7.847, 23.603], [3.779, 4.292, 20.022], [7.158, 4.34, 23.597], [4.715, 4.346, 23.64], [3.699, 0.118, 16.437], [4.714, 7.84, 23.642], [4.394, 2.594, 21.826], [8.697, 7.69, 19.96], [8.616, 0.849, 20.005], [5.744, 1.013, 19.651], [2.225, 6.166, 18.476], [4.05, 9.629, 18.305], [5.863, 2.592, 23.22], [9.636, 9.591, 21.834], [5.87, 4.123, 16.722], [3.886, 4.061, 17.419], [7.396, 1.143, 18.36], [4.716, 0.844, 23.642], [7.109, 6.1, 21.642], [5.862, 9.591, 23.223], [0.487, 3.974, 18.929], [3.355, 7.953, 20.041], [0.122, 0.205, 15.991], [0.613, 6.092, 23.216], [4.242, 2.384, 19.123], [2.146, 9.722, 19.232], [3.184, 0.862, 20.074], [3.275, 7.842, 22.111], [5.858, 6.093, 23.223], [9.078, 0.315, 17.246], [1.716, 10.021, 17.11], [8.522, 7.844, 22.124], [3.8, 1.858, 15.278], [7.108, 9.593, 21.638], [7.464, 6.134, 19.457], [4.392, 6.094, 21.823], [9.97, 4.346, 23.644], [5.282, 4.569, 14.877], [1.911, 7.845, 23.589], [7.224, 9.61, 18.711], [9.638, 6.095, 21.83], [9.426, 9.427, 18.928], [5.474, 9.422, 19.719], [3.083, 1.691, 17.69], [3.278, 4.343, 22.108], [7.356, 8.851, 14.663], [6.635, 9.495, 11.909], [1.865, 2.594, 21.625], [5.795, 7.393, 19.688], [1.911, 4.339, 23.582], [4.147, 6.122, 19.266], [3.28, 0.842, 22.108], [8.526, 4.344, 22.123], [9.971, 0.843, 23.643], [9.641, 2.596, 21.83], [0.616, 9.59, 23.215], [8.611, 4.64, 20.088], [8.528, 0.843, 22.12], [1.911, 0.84, 23.579], [0.64, 2.213, 16.23], [10.186, 2.342, 19.672], [1.862, 6.098, 21.629], [9.969, 7.84, 23.647], [7.113, 2.598, 21.636], [10.198, 9.575, 11.978], [2.269, 5.913, 17.128], [0.287, 6.12, 19.679], [9.07, 8.294, 13.604], [3.732, 7.081, 15.336], [5.568, 9.867, 16.27], [5.946, 5.273, 18.394], [8.78, 2.675, 18.252], [9.744, 4.023, 16.851], [2.081, 8.877, 12.457], [1.374, 5.105, 16.515], [2.536, 4.031, 14.388], [7.071, 5.34, 13.935], [8.9, 6.572, 15.127], [4.191, 3.042, 13.463], [1.648, 5.34, 12.76], [0.622, 8.356, 19.335], [3.081, 9.76, 14.759], [5.006, 7.528, 15.091], [2.707, 7.191, 14.398]]}, "structure_after_r2SCAN": {"cell_angstrom": [10.5, 10.5, 29.0], "elements": "O O O O Si O O Si Si Si O O Si O O O O Si Si O O O O O Si Si O Si O O O O O Si Si Si O Si Si Si Si O O O O O O Si O O O O O O O O O O Si Si Si O O Si O O Si O O O Si O O O O O Hf O O Hf O O O O Hf O O O O O O O Hf O Hf O Hf O O Hf O O Hf Hf Hf Hf O Hf Hf O O Hf O O Hf O O O O O O Hf Hf O Hf O O O O O Hf Hf Hf O O Hf O Hf O O Hf O O O O B Y Y B O O O Y O O O Y O Y Y O O O O", "tags": "10110100000110001001000101100101011111111000110110010101111011101001000121111222212212211111221112221112111221121212212121112112121222221221122211111111111111111111", "positions_angstrom": [[2.697, 6.466, 11.296], [8.428, 9.501, 7.5], [1.223, 2.402, 9.68], [6.734, 7.712, 16.773], [6.46, 1.243, 6.023], [8.629, 6.268, 17.644], [7.334, 5.438, 5.74], [0.918, 10.482, 6.537], [5.293, 10.36, 8.268], [8.407, 6.592, 6.199], [3.147, 2.494, 6.106], [-0.09, 7.227, 12.346], [6.553, 8.037, 11.164], [2.041, 4.934, 6.076], [6.105, 4.55, 7.99], [6.341, 0.931, 7.616], [5.13, 10.46, 9.878], [0.314, 2.493, 8.35], [7.405, 8.448, 8.195], [9.598, 0.647, 13.92], [0.814, 1.424, 7.26], [8.409, 8.034, 5.368], [5.873, 8.886, 7.807], [4.665, 5.519, 9.844], [0.693, 5.272, 6.944], [6.291, 0.305, 10.951], [7.525, 0.708, 9.994], [3.574, 0.929, 6.151], [9.287, 2.164, 8.743], [5.192, 2.946, 10.033], [3.861, 0.274, 7.627], [2.846, 3.35, 11.602], [2.281, 0.068, 5.639], [10.203, 0.758, 12.417], [8.35, 7.414, 16.471], [0.579, 8.447, 11.517], [5.993, 1.579, 11.943], [1.466, 7.884, 8.579], [8.515, 1.974, 10.124], [5.932, 8.744, 15.688], [1.845, 8.837, 13.975], [7.872, 6.982, 7.691], [10.147, 10.115, 5.589], [5.003, 0.852, 5.353], [7.271, 7.098, 12.272], [0.652, 8.19, 9.947], [0.218, 3.897, 7.609], [6.258, 3.067, 11.255], [3.031, 6.693, 16.537], [9.927, 5.966, 6.173], [1.153, 6.205, 8.172], [5.001, 7.763, 10.868], [7.592, 0.254, 5.363], [0.345, 9.028, 14.572], [3.555, 4.084, 8.117], [9.297, 1.669, 11.481], [9.227, 8.708, 16.853], [5.974, 4.097, 12.437], [1.368, 2.807, 11.264], [6.264, 4.364, 6.358], [3.802, 6.847, 10.222], [1.166, 1.419, 12.21], [3.058, 7.729, 8.991], [4.898, 4.13, 9.03], [7.674, 3.302, 10.54], [6.743, 2.852, 5.908], [3.355, 4.049, 6.491], [0.329, 3.962, 11.668], [0.94, 9.397, 7.741], [4.732, 4.597, 5.803], [8.635, 9.6, 5.89], [7.44, 8.264, 9.812], [3.829, 9.835, 21.579], [5.415, 2.561, 17.342], [-0.001, 0.742, 19.062], [7.262, 4.437, 15.738], [2.042, 3.3, 15.975], [6.598, 1.088, 23.338], [1.3, 9.833, 21.372], [0.058, 2.835, 22.961], [6.598, 8.091, 23.35], [3.27, 4.546, 19.777], [6.598, 4.584, 23.344], [4.155, 4.589, 23.387], [3.388, 0.316, 16.275], [4.154, 8.083, 23.39], [3.834, 2.837, 21.574], [8.177, 7.952, 19.739], [8.114, 1.084, 19.771], [5.264, 1.266, 19.407], [1.649, 6.33, 18.269], [3.639, 9.822, 18.117], [5.303, 2.836, 22.967], [9.076, 9.834, 21.581], [5.367, 4.365, 16.531], [3.386, 4.226, 17.221], [6.906, 1.363, 18.063], [4.156, 1.087, 23.39], [6.549, 6.344, 21.389], [5.302, 9.835, 22.97], [-0.032, 4.18, 18.713], [2.768, 8.149, 19.791], [-0.303, 0.297, 15.875], [0.053, 6.336, 22.963], [3.752, 2.62, 18.904], [1.686, 9.918, 18.99], [2.674, 1.09, 19.832], [2.715, 8.085, 21.858], [5.298, 6.336, 22.97], [8.592, 0.532, 17.058], [1.344, 10.209, 16.913], [7.962, 8.087, 21.872], [3.481, 2.033, 15.122], [6.548, 9.837, 21.385], [6.951, 6.426, 19.17], [3.832, 6.337, 21.57], [9.41, 4.589, 23.392], [4.852, 4.901, 14.696], [1.351, 8.088, 23.336], [6.772, 9.841, 18.534], [9.078, 6.339, 21.577], [8.949, 9.713, 18.776], [5.061, 9.688, 19.539], [2.64, 1.865, 17.468], [2.718, 4.586, 21.855], [7.04, 8.934, 14.574], [6.648, 9.534, 11.874], [1.305, 2.838, 21.372], [5.26, 7.646, 19.468], [1.351, 4.582, 23.33], [3.615, 6.378, 18.997], [2.72, 1.086, 21.856], [7.966, 4.587, 21.87], [9.411, 1.087, 23.39], [9.081, 2.839, 21.578], [0.056, 9.833, 22.962], [8.043, 4.899, 19.828], [7.968, 1.086, 21.867], [1.351, 1.083, 23.326], [0.195, 2.343, 16.02], [9.684, 2.553, 19.451], [1.302, 6.342, 21.377], [9.409, 8.084, 23.394], [6.553, 2.841, 21.383], [10.019, 9.711, 11.805], [1.804, 6.031, 16.95], [-0.26, 6.374, 19.456], [8.804, 8.492, 13.469], [3.43, 7.236, 15.324], [5.338, 10.163, 16.178], [5.428, 5.538, 18.155], [8.293, 2.878, 18.016], [9.313, 4.24, 16.674], [1.889, 8.949, 12.346], [0.964, 5.24, 16.252], [2.214, 4.13, 14.177], [6.739, 5.599, 13.872], [8.602, 6.756, 15.002], [3.991, 3.205, 13.364], [1.408, 5.495, 12.626], [0.112, 8.598, 19.134], [2.85, 9.88, 14.635], [4.693, 7.743, 15.19], [2.468, 7.322, 14.334]]}, "run_times": ["melt and quench of 2 cells with the learned potential PET-MAD, 64 runs (164 atoms): 1,966 to 5,581 s each on 4 vCPUs (AMD EPYC, Intel Xeon).", "r²SCAN relaxation, 127 runs (164 atoms): 121 to 955 s each on 16 vCPUs (AMD EPYC, Intel Xeon).", "HSE06 single point, 4 runs (164 atoms): 541 to 671 s each on 16 vCPUs (AMD EPYC)."]}